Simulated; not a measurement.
{"formula": "KMgBO3", "space_group": "P2_13", "property": "relaxed structure and formation energy", "method": {"name": "r²SCAN", "program": "dft", "known_error": "On oxides and halides in our tests, it missed measured formation enthalpies by 0.07 eV per atom and volumes by 1% on average. Its competing phases and elements may have used any of our builds. Put on one zero, their energies agreed within 0.13 meV per atom in nine of ten, but about one magnetic run in fifty ended in another state."}, "notes": ["A learned potential took the relaxation's first steps, and DFT finished it. No distortion of lower symmetry was looked for, except any that an order of spins or orbitals brings, so the crystal may be unstable against one.", "The hull is built from a list of measured and predicted phases of these elements, in the same method. Most of those were relaxed by a learned potential and then loosely by DFT, which in a few left the potential's cell as it was.", "The formation energy is relative to bcc K, hcp Mg, α-rhombohedral B and O₂ molecules.", "Our list of phases has no other structure of this formula, so none was compared.", "The gap in r²SCAN is typically 20 to 30% too narrow, by our tests."], "structure": {"cell": {"a": 6.813}, "sites": [["K", "4a", 0.1152, 0.1152, 0.1152], ["Mg", "4a", 0.3939, 0.3939, 0.3939], ["B", "4a", 0.8444, 0.8444, 0.8444], ["O", "12b", 0.0047, 0.3345, 0.7891]], "relaxed_in": "r²SCAN", "before_relaxation": {"source": "a measured one from the Crystallography Open Database", "space_group": "P2_13", "cell": {"a": 6.834}, "sites": [["K", "4a", 0.1156, 0.1156, 0.1156], ["Mg", "4a", 0.3958, 0.3958, 0.3958], ["B", "4a", 0.8498, 0.8498, 0.8498], ["O", "12b", 0.0076, 0.3347, 0.7876]]}}, "values": {"formation_energy_eV_per_atom": -2.635, "energy_above_hull_meV_per_atom": 1, "cohesive_energy_eV_per_atom": 5.51, "band_gap_eV": 5.14, "gap_is_direct": false, "least_direct_gap_eV": 5.27, "density_g_per_cm3": 2.57, "volume_Å3_per_atom": 13.18, "magnetic_order": "none", "dimensions_of_bonding": 3, "is_polar": false, "nearest_neighbours_Å": {"B–O": 1.37, "Mg–O": 2.1, "K–O": 2.75}, "neighbours": {"K": "6 O (3 at 2.75 and 3 at 2.78 Å) [3 more O at 3.45 Å]", "Mg": "6 O (3 at 2.10 and 3 at 2.13 Å)", "B": "3 O at 1.37 Å", "O": "1 B at 1.37 Å, 2 Mg at 2.10 and 2.13 Å and 2 K at 2.75 and 2.78 Å"}, "shortest_distances_of_other_pairs_Å": {"K–Mg": 3.29}, "lowest_mixture_of_other_formulas": [{"formula": "KBO2", "space_group": "R-3c", "share_of_atoms": 0.667, "formation_energy_eV_per_atom": -2.467, "structure_is_from": "the Materials Project"}, {"formula": "MgO", "space_group": "Fm-3m", "share_of_atoms": 0.333, "formation_energy_eV_per_atom": -2.973, "structure_is_from": "the Materials Project"}], "energy_above_that_mixture_meV_per_atom": 1}, "measured": ["Measured at 295 K: a = 6.834 Å (Wu et al., Inorganic Chemistry, 2010; COD 4315137). The relaxed volume is 0.9% smaller. In the measured cell, the relaxed fractional coordinates put every atom within 0.07 Å of its measured place.", "Measured: density 2.543 g/cm³ (powder, X-ray density, X-ray diffraction).", "Measured: volume 13.30 Å³/atom (295 K, diffraction)."], "notes_on_the_results": {"notes": ["Through its 6 O, Mg shares edges with 3 B, and corners with 6 Mg (Mg–O–Mg 163°). Through its 3 O, B shares edges with 3 Mg. That count leaves out K.", "The relaxed crystal is itself among the listed phases, one from the Materials Project, and the Materials Project or the COD lists a sample in its space group.", "No moments survive from a start with parallel spins.", "The band gap is indirect, from a point near k = (0.25, 0.25, 0) to Γ. The least direct gap lies at a point near k = (0.03, 0.03, 0.03). Here k is in the reciprocal axes of the conventional cell."]}, "run_times": {"relaxation_and_ground_state": ["r²SCAN single point, 2 runs (24 atoms): 14 s (128 k-points) and 15 s (32 k-points, spin-polarised) on 4 vCPUs (AMD EPYC).", "r²SCAN relaxation (24 atoms, 32 k-points, 5 steps): 11 s on 4 vCPUs (AMD EPYC).", "r²SCAN single point with band energies (24 atoms, 32 k-points, bands at 33 k-points): 10 s on 16 vCPUs (AMD EPYC).", "r²SCAN single point with band energies, 2 runs (24 atoms, 32 k-points): 12 s (bands at 9 k-points) and 15 s (bands at 15 k-points) on 4 vCPUs (AMD EPYC).", "Together these used 7.1 vCPU-minutes."]}}